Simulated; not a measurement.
{"formula": "Sc4Ga2S", "space_group": "C2/m", "property": "relaxed structure and formation energy", "method": {"name": "r²SCAN", "program": "dft", "known_error": "On alloys and other crystals with few anions or none in our tests, it missed measured formation enthalpies by 0.05 eV per atom and volumes by 1.5% on average. Its competing phases and elements may have used any of our builds. Put on one zero, their energies agreed within 0.13 meV per atom in nine of ten, but about one magnetic run in fifty ended in another state."}, "notes": ["A learned potential took the relaxation's first steps, and DFT finished it. No distortion of lower symmetry was looked for, except any that an order of spins or orbitals brings, so the crystal may be unstable against one.", "The hull is built from a list of measured and predicted phases of these elements, in the same method. Most of those were relaxed by a learned potential and then loosely by DFT, which in a few left the potential's cell as it was.", "In our tests the cohesive energies of 22 transition metals missed by 0.4 eV per atom on average, and a compound carries its elements' errors in proportion.", "The states at the Fermi level are averaged over about 0.1 eV.", "A label such as Sc1 counts that element's sites, in the structure's order.", "The formation energy is relative to hcp Sc (ferromagnetic in r²SCAN, unlike the real metal; the moments lower that metal by about 40 meV per Sc atom), α-Ga and orthorhombic S₈.", "Our list of phases has no other structure of this formula, so none was compared."], "values": {"formation_energy_eV_per_atom": -1.008, "energy_above_hull_meV_per_atom": 58, "cohesive_energy_eV_per_atom": 4.54, "band_gap_eV": 0.0, "states_at_fermi_level_per_eV_per_atom": 0.74, "unenhanced_sommerfeld_coefficient_mJ_per_K2_per_mol_of_atoms": 1.75, "density_g_per_cm3": 4.19, "volume_Å3_per_atom": 19.9, "magnetic_order": "none", "dimensions_of_bonding": 3, "is_polar": false, "nearest_neighbours_Å": {"Sc–S": 2.53, "Ga–Ga": 2.55}, "neighbours": {"Sc1": "1 S at 2.53 Å, 5 Ga (2 at 2.86, 2 at 2.95 and 1 at 3.31 Å) and 8 Sc at 3.48 to 3.66 Å", "Sc2": "2 S at 2.53 Å, 3 Ga (2 at 2.78 and 1 at 3.02 Å) and 8 Sc at 3.25 to 3.66 Å", "Ga": "1 Ga at 2.55 Å and 8 Sc at 2.78 to 3.31 Å", "S": "6 Sc at 2.53 Å [SSc₆ octahedron, angles 81 to 99°]"}, "lowest_mixture_of_other_formulas": [{"formula": "Sc3Ga2", "space_group": "I4/mcm", "share_of_atoms": 0.714, "formation_energy_eV_per_atom": -0.643, "structure_is_from": "the Materials Project"}, {"formula": "ScS", "space_group": "P6_3/mmc", "share_of_atoms": 0.286, "formation_energy_eV_per_atom": -2.123, "structure_is_by_analogy": true}], "energy_above_that_mixture_meV_per_atom": 58}, "structure": {"cell": {"a": 11.057, "b": 3.834, "c": 7.894, "beta": 123.67}, "sites": [["Sc", "4i", 0.0911, 0, 0.3725], ["Sc", "4i", 0.3268, 0, 0.9195], ["Ga", "4i", 0.3743, 0, 0.3349], ["S", "2a", 0, 0, 0]], "relaxed_in": "r²SCAN", "before_relaxation": {"source": "a calculated one from the Alexandria database", "space_group": "C2/m", "cell": {"a": 11.168, "b": 3.765, "c": 8.001, "beta": 123.55}, "sites": [["Sc", "4i", 0.0924, 0, 0.3684], ["Sc", "4i", 0.3279, 0, 0.9234], ["Ga", "4i", 0.3739, 0, 0.3351], ["S", "2a", 0, 0, 0]]}}, "notes_on_the_results": {"notes": ["No lower state came from starting with parallel or opposed spins. The first, coarse run had moments, which died in the relaxation."]}, "run_times": {"relaxation_and_ground_state": ["The learned potential PET-MAD, first guess at the structure, which DFT may not use (7 atoms): 13 s on 4 vCPUs (AMD EPYC).", "r²SCAN single point, 8 runs (7 atoms): from 8 s (240 k-points, light settings) to 28 s (240 k-points, spin-polarised, light settings) on 4 vCPUs (AMD EPYC), summing to 2.6 min.", "r²SCAN single point, 3 runs: from 8 s (7 atoms, 756 k-points) to 11 s (14 atoms, 120 k-points, spin-polarised, light settings) on 16 vCPUs (AMD EPYC), summing to 29 s.", "r²SCAN relaxation, 2 runs (7 atoms, 288 k-points, spin-polarised, 8 steps): 33 to 37 s each on 16 vCPUs (AMD EPYC).", "r²SCAN single point with band energies (7 atoms, 300 k-points, bands at 429 k-points): 9 s on 16 vCPUs (AMD EPYC).", "Together these used 40 vCPU-minutes."]}}